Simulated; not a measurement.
{"subject": "Segregation of H to the coherent interface of Ir(111) with Ru(0001)", "series": ["Guests at the coherent interface of Ir(111) with Ru(0001), in which the guest changes", "H at the interfaces of Ir (fcc), in which the other material or the faces that meet changes"], "method": "Plane-wave PAW r²SCAN, at a cutoff of 570 eV, with no spin–orbit coupling, zero-point energy or entropy. The periodic cell has 120 sites and one guest for every 0.77 nm² of the interface, 9.4 Å from its images. Its size is fixed, and its second interface, whose atoms are held, is 13.3 Å away across the Ir. The learned potential PET-MAD proposed forms at the interface from 35 starts. r²SCAN relaxed 7 of those forms, mostly the likeliest to be lowest. The perfect crystal, in a cell of 108 sites, was searched likewise. The starts had the guest both on sites and in holes, and an atom that it replaces goes to the perfect crystal. A guest beside a vacancy wasn't tried, and a large one may lie lower there. Nor was it tried on the sites of the Ru or inside that, where it may lie lower. Relaxations ran to 0.015 eV/Å, looser than the program's default, on 6 k-points with a Gaussian smearing of 0.25 eV. Each energy is a single point on 36 k-points, at a smearing of 0.15 eV, with a search for lower electronic states, extrapolated to no smearing. In those the program solves a few k-points and interpolates to the rest, which isn't its default, and the search's trials take a coarser mesh. The other cells' meshes are about as dense. The other methods are such single points on r²SCAN's lowest structures, scaled to their own volume of Ir: PBEsol (480 eV, lengths × 0.9959) and RPBE (480 eV, lengths × 1.011). Neighbours are an element's atoms up to 1.25 times as far as its nearest. A segregation energy is a form's energy less that of the guest's lowest form in the perfect crystal, so a negative one means that the interface binds it. Whether the guest would dissolve or precipitate isn't tested.", "known_errors": "In our tests on 6 cases at interfaces, twice the area moved the lowest segregation energy by 0.04 eV on average (8% of the mean size, and at most 0.11 eV), and the change in the work of separation by 0.07 eV on average (8% of the mean size, and at most 0.18 eV). Harder searches on other potentials found a form over 0.05 eV lower, in the bulk or at the interface, in none of 20 random cases, and on the faces in 4 of 20. None of those tests had a compound wire or SiO2. ", "lab_check": "Too few measurements could be compared to pass or fail our segregation energies at interfaces. Against the only one, a loosely measured enthalpy at Al's interface with Al₂O₃, r²SCAN bound the guest too weakly, by 57% of the measured size.", "clean_interface": {"method": "r²SCAN", "surface_cells_of_wire_and_partner": [1, 1], "angle_between_their_shortest_lattice_vectors_deg": 0.0, "wire_strain_percent": 0, "partner_principal_strains_percent": [0.5, 0.5], "wire_thickness_A": 13.3, "partner_thickness_A": 8.5, "wire_atoms_in_a_full_layer": 12, "wire_atoms_added_at_the_interface": 0, "wires_outer_layers": [{"atoms": 12, "spacing_from_the_partners_first_layer_A": 2.17}], "pairs_across_the_interface": {"Ir-Ru": {"shortest_A": 2.68, "within_3.44_A": {"pairs_per_nm2": 46.9, "mean_A": 2.68}}}, "work_of_separation_J_m2": 5.48, "work_of_parting_one_layer_within_the_wire_J_m2": 4.76, "found_by": "learned potentials' searches over translations and the number of the wire's atoms, with the lowest forms relaxed in r²SCAN. The orientation and termination were chosen, and the interface was kept sharp."}, "in_the_perfect_crystal": [{"form": "interstitial", "r²SCAN": {"nearest_site_of_the_clean_cell_A": 1.92, "guest_to_neighbours_A": {"Ir": [1.96, 1.96, 1.97, 1.97, 1.97, 1.97]}, "guest_Voronoi_volume_A3": 7.6, "largest_move_of_the_host_A": 0.05, "guest_Bader_charge_e": -0.02}}, {"form": "interstitial", "r²SCAN": {"nearest_site_of_the_clean_cell_A": 1.66, "guest_to_neighbours_A": {"Ir": [1.77, 1.77, 1.77, 1.77]}, "guest_Voronoi_volume_A3": 8.7, "largest_move_of_the_host_A": 0.1, "guest_Bader_charge_e": -0.19, "above_the_lowest_eV": 0.16}}], "at_the_interface": [{"form": "interstitial, on the plane", "such_places_per_nm2": 15.62, "r²SCAN": {"nearest_site_of_the_clean_cell_A": 1.86, "guest_to_neighbours_A": {"Ru": [1.9, 1.9, 1.9], "Ir": [2.01, 2.01, 2.01]}, "guest_Voronoi_volume_A3": 7.5, "largest_move_of_the_host_A": 0.05, "guest_Bader_charge_e": -0.13, "segregation_energy_eV": -0.37}}, {"form": "interstitial, 1.6 Å from the plane, towards the Ru", "such_places_per_nm2": 15.62, "r²SCAN": {"nearest_site_of_the_clean_cell_A": 1.63, "guest_to_neighbours_A": {"Ru": [1.73, 1.74, 1.74, 1.74]}, "guest_Voronoi_volume_A3": 8.0, "largest_move_of_the_host_A": 0.11, "guest_Bader_charge_e": -0.27, "segregation_energy_eV": -0.25}}, {"form": "interstitial, 0.6 Å from the plane, towards the Ru", "such_places_per_nm2": 15.62, "r²SCAN": {"nearest_site_of_the_clean_cell_A": 1.63, "guest_to_neighbours_A": {"Ir": [1.74], "Ru": [1.76, 1.76, 1.76]}, "guest_Voronoi_volume_A3": 8.2, "largest_move_of_the_host_A": 0.11, "guest_Bader_charge_e": -0.25, "segregation_energy_eV": -0.19}}, {"form": "interstitial, 2.4 Å from the plane", "such_places_per_nm2": 15.62, "r²SCAN": {"nearest_site_of_the_clean_cell_A": 1.84, "guest_to_neighbours_A": {"Ir": [1.89, 1.89, 1.91, 2.06, 2.07, 2.07]}, "guest_Voronoi_volume_A3": 7.7, "largest_move_of_the_host_A": 0.05, "guest_Bader_charge_e": -0.03, "segregation_energy_eV": -0.09}}, {"form": "interstitial, 0.6 Å from the plane", "such_places_per_nm2": 15.62, "r²SCAN": {"nearest_site_of_the_clean_cell_A": 1.64, "guest_to_neighbours_A": {"Ir": [1.75, 1.75, 1.76], "Ru": [1.78]}, "guest_Voronoi_volume_A3": 8.6, "largest_move_of_the_host_A": 0.12, "guest_Bader_charge_e": -0.21, "segregation_energy_eV": 0.0}}, {"form": "interstitial, 2.8 Å from the plane", "such_places_per_nm2": 15.62, "r²SCAN": {"nearest_site_of_the_clean_cell_A": 1.67, "guest_to_neighbours_A": {"Ir": [1.77, 1.77, 1.78, 1.78]}, "guest_Voronoi_volume_A3": 8.8, "largest_move_of_the_host_A": 0.11, "guest_Bader_charge_e": -0.19, "segregation_energy_eV": 0.06}}], "lowest_form": {"segregation_energy_eV": {"r²SCAN": -0.37, "PBEsol": -0.35, "RPBE": -0.33}, "agreement": "The methods agree on the sign. In r²SCAN, PBEsol and RPBE the interface binds the guest. They span 0.04 eV, or 11% of the largest."}, "cohesion": {"method": "The cell is parted between its two materials by 13 Å of vacuum, with a dipole correction, and relaxed. The change in the work of separation is the guest's energy on the faces less that in its lowest form at the interface (Rice and Wang's measure), so a positive one strengthens it and a negative one embrittles it. This is ideal brittle parting, with no plasticity, and it matters only as far as the guest gathers there. r²SCAN relaxed 5 of the potential's forms on the faces. The two materials stay joined at the cell's second interface.", "lab_check": "This sort missed its lab check, of the sign of a guest's effect on adhesion. With the guest in the lowest form that counted on either face, r²SCAN (in some cases r²SCAN+rVV10) had the right sign in 12 of 13 cases where it lowers a measured adhesion, and in 6 of 11 where it raises one (3 of 11 before we found values on oxides' faces unsound, and stopped counting them). With the guest kept on the wire's face those were 9 of 13 and 9 of 11. Most of the measurements are loose, and a bare face can be far more reactive than a real one.", "doubts": ["Some of these results are doubtful; see the notes after them."], "with_the_guest_on_the_face_of_the_wire": {"form": "added, 1.7 Å beyond the outermost plane of the face of Ir", "r²SCAN": {"guest_to_neighbours_A": {"Ir": [1.58]}, "largest_move_of_the_host_A": 0.09, "guest_Bader_charge_e": -0.06, "change_in_work_function_eV": -0.01, "segregation_energy_eV": -1.62}, "change_in_work_of_separation_eV_per_guest": {"r²SCAN": -1.25, "PBEsol": -1.09, "RPBE": -1.15}, "at_this_coverage": {"r²SCAN": {"J_m2": -0.26, "percent_of_the_clean_work": -4.8}}, "agreement": "The methods agree on the sign. In r²SCAN, PBEsol and RPBE it lowers the work of this parting, which isn't the easiest. They span 0.16 eV, or 13% of the largest."}, "with_the_guest_on_the_face_of_the_other_material": {"form": "added, 1.1 Å beyond the outermost plane of the face of Ru", "r²SCAN": {"guest_to_neighbours_A": {"Ru": [1.9, 1.9, 1.9]}, "largest_move_of_the_host_A": 0.02, "guest_Bader_charge_e": -0.3, "change_in_work_function_eV": 0.02, "segregation_energy_eV": -1.74}, "change_in_work_of_separation_eV_per_guest": {"r²SCAN": -1.37, "PBEsol": -1.29, "RPBE": -1.26}, "at_this_coverage": {"r²SCAN": {"J_m2": -0.29, "percent_of_the_clean_work": -5.2}}, "agreement": "The methods agree on the sign. In r²SCAN, PBEsol and RPBE it lowers the work of separation of the interface. They span 0.11 eV, or 8% of the largest."}, "notes_on_the_results": {"doubts": ["The clean Ir parts more easily within itself, so this isn't where the joint would break, and its own atoms may also gain by staying on the other face."]}}, "structure": {"about": "The lowest form at the interface, relaxed in r²SCAN, in Å, from the guest outwards. The interface is normal to z.", "cell": [[8.156, 4.709, 0.0], [-8.156, 4.709, 0.0], [0.0, 0.0, 21.83]], "atoms": "H 0.00 0.00 0.00; Ru -1.39 0.80 1.01; Ru 0.00 -1.61 1.01; Ru 1.39 0.80 1.01; Ir -1.39 -0.80 -1.21; Ir 0.00 1.61 -1.21; Ir 1.40 -0.80 -1.21; Ru -2.73 -1.57 0.99; Ru 2.73 -1.57 0.99; Ru 0.00 3.15 0.99; Ir -2.72 1.58 -1.19; Ir 0.00 -3.15 -1.19; Ir 2.73 1.58 -1.19; Ir 0.00 0.00 -3.44; Ru -1.36 -0.79 3.11; Ru 1.37 -0.79 3.11; Ru 0.00 1.58 3.11; Ru -4.07 0.79 0.99; Ru -1.35 -3.92 0.99; Ru 1.36 -3.92 0.99; Ru -2.72 3.14 0.99; Ru 4.08 0.79 0.99; Ru 2.72 3.14 0.99; Ir -4.08 -0.78 -1.18; Ir -2.71 -3.14 -1.18; Ir 4.09 -0.78 -1.18; Ir -1.36 -2.35 -3.43; Ir -2.71 0.00 -3.43; Ir -1.36 2.36 -3.43; Ir 1.36 -2.35 -3.43; Ir 2.72 0.00 -3.43; Ir 1.36 2.36 -3.43; Ru -2.72 1.57 3.11; Ru 0.00 -3.14 3.11; Ru 2.73 1.57 3.11; Ru -2.72 -3.14 3.10; Ru -4.08 -0.78 3.10; Ru 4.08 -0.78 3.10; Ru 0.00 -1.57 5.22; Ru -1.36 0.79 5.22; Ru 1.36 0.79 5.22; Ir -5.43 1.57 -1.18; Ir -4.07 -2.35 -3.44; Ir -4.07 2.36 -3.44; Ir 0.00 -4.71 -3.44; Ir -1.36 0.79 -5.65; Ir 0.00 -1.57 -5.65; Ir 1.36 0.79 -5.65; Ru -2.72 -1.57 5.23; Ru 2.72 -1.57 5.22; Ru 0.00 3.14 5.23; Ir -5.43 0.00 -3.44; Ir 5.44 0.00 -3.44; Ru -5.43 1.57 3.10; Ir -2.72 -1.57 -5.65; Ir 2.72 -1.57 -5.65; Ir 0.00 3.14 -5.65; Ru -4.08 0.79 5.23; Ru -1.36 -3.92 5.23; Ru 4.08 0.79 5.23; Ir -6.79 -0.78 -1.18; Ir 6.80 -0.78 -1.18; Ir -4.08 0.79 -5.65; Ir -1.36 -3.92 -5.65; Ir 4.08 0.79 -5.65; Ru -1.35 -0.78 7.33; Ru 0.00 1.57 7.33; Ru 1.36 -0.78 7.33; Ru -6.79 -0.78 3.10; Ru 6.80 -0.78 3.10; Ru -5.43 -1.57 5.23; Ru 5.44 -1.57 5.22; Ru 0.00 -3.14 7.33; Ru -2.71 1.57 7.33; Ru 2.72 1.57 7.33; Ir -5.43 -1.57 -5.65; Ir 5.44 -1.57 -5.65; Ir -1.35 -0.78 -7.86; Ir 0.01 1.57 -7.86; Ir 1.36 -0.78 -7.86; Ru -2.71 -3.14 7.33; Ru -4.07 -0.78 7.33; Ru -1.35 3.93 7.33; Ru 2.72 -3.14 7.33; Ru 4.08 -0.78 7.33; Ir -2.71 1.57 -7.86; Ir 0.01 -3.14 -7.86; Ir 2.72 1.57 -7.86; Ru -6.79 0.79 5.23; Ir -6.79 0.79 -5.65; Ir -2.71 -3.14 -7.86; Ir -4.07 -0.78 -7.86; Ir -1.35 3.93 -7.86; Ir 2.72 -3.14 -7.86; Ir 4.08 -0.78 -7.86; Ir -1.35 0.79 9.51; Ir 0.00 -1.57 9.51; Ir 1.36 0.79 9.51; Ir -2.71 -1.57 9.51; Ir 0.00 3.14 9.51; Ir 2.72 -1.57 9.51; Ru -6.79 -0.78 7.33; Ir 0.00 0.00 -10.08; Ir -1.35 -3.92 9.51; Ir -4.07 0.79 9.51; Ir -2.71 3.14 9.51; Ir 4.08 0.79 9.51; Ir -6.79 -0.78 -7.86; Ir -1.35 -2.35 -10.08; Ir -2.71 0.00 -10.08; Ir -1.35 2.36 -10.08; Ir 1.36 -2.35 -10.08; Ir 1.36 2.36 -10.08; Ir 2.72 0.00 -10.08; Ir -5.43 -1.57 9.51; Ir -4.07 -2.35 -10.08; Ir 4.08 -2.35 -10.08; Ir -5.43 0.00 -10.08; Ir 5.44 0.00 -10.08; Ir -6.79 0.79 9.51; Ir -8.15 0.00 -10.08"}, "run_times": ["relaxations with the learned potential PET-MAD, which propose the guest's sites, 3 runs (108 to 120 atoms): 91 to 157 s each on 16 vCPUs (AMD EPYC, Intel Xeon).", "r²SCAN relaxation, 13 runs (108 to 121 atoms): 135 to 1,054 s each on 8 vCPUs (AMD EPYC, Intel Xeon).", "r²SCAN single point, with a search for lower electronic states, in the DFT code, 8 runs (108 to 121 atoms): 302 to 1,034 s each on 16 vCPUs (AMD EPYC, Intel Xeon).", "r²SCAN single point, with a search for lower electronic states, in the DFT code, 2 runs (109 atoms): 42 to 46 s each on one H100.", "PBEsol stresses of the perfect crystal, for its lattice, in the DFT code (1 atoms): 5 s on 16 vCPUs (AMD EPYC).", "PBEsol single point, with a search for lower electronic states, in the DFT code, 5 runs (108 to 121 atoms): 21 to 45 s each on one H200.", "RPBE stresses of the perfect crystal, for its lattice, in the DFT code (1 atoms): 5 s on 16 vCPUs (AMD EPYC).", "RPBE single point, with a search for lower electronic states, in the DFT code (109 atoms): 26 s on one H100.", "RPBE single point, with a search for lower electronic states, in the DFT code, 4 runs (108 to 121 atoms): 22 to 39 s each on one H200.", "PBEsol single point, with a search for lower electronic states, in the DFT code, 2 runs (120 to 121 atoms): 400 to 704 s each on 16 vCPUs (AMD EPYC, Intel Xeon).", "RPBE single point, with a search for lower electronic states, in the DFT code, 2 runs (120 to 121 atoms): 387 to 816 s each on 16 vCPUs (AMD EPYC).", "r²SCAN relaxation, 7 runs (120 to 121 atoms): 15 to 21 s each on one H200.", "r²SCAN single point, with a search for lower electronic states, in the DFT code, 4 runs (120 to 121 atoms): 83 to 90 s each on one H200."]}